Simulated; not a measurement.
{"formula": "Ba2Cu3O4Cl2", "space_group": "I4/mmm", "property": "relaxed structure and ground state", "method": {"name": "BEEF-vdW", "program": "VASP 6.6.1", "in_general": "The crystal is relaxed with density functional theory in VASP, a plane-wave PAW code, using BEEF-vdW, a nonlocal van der Waals functional that was trained on molecules, solids and surfaces, with spin. DFT starts from a learned potential's guess (PET-MAD or PET-OMat) where that lies near the starting structure, and from the starting structure too where the guess goes far. A few collinear magnetic orders are tried wherever a moment survives, and the relaxation keeps the starting symmetry unless such an order lowers it. All this is at 0 K, for perfectly ordered crystals, without zero-point energy, spin–orbit coupling or a Hubbard U. VASP gives the energies, forces and stresses, and our own optimiser moves the atoms and the cell, with the stress corrected for the finite cutoff.", "caveats": ["The ground state's runs didn't search the filling of the open d or f shell, so a state of lower energy, perhaps with a gap, may have been missed."]}, "values": {"volume_Å3_per_atom": 20.55, "density_g_per_cm3": 4.41, "formation_energy_eV_per_atom": -1.603, "band_gap_eV": 0.0, "magnetic_order": "ferromagnetic", "net_spin_moment_μB_per_formula_unit": 0.8, "largest_atomic_spin_moment_μB": 0.46}, "structure": {"cell": {"a": 5.591, "c": 14.465}, "sites": [["Ba", "4e", 0, 0, 0.3624], ["Cu", "2a", 0, 0, 0], ["Cu", "4c", 0, 0.5, 0], ["O", "8h", 0.2462, 0.2462, 0], ["Cl", "4d", 0, 0.5, 0.25]], "relaxed_in": "BEEF-vdW", "starting_structure": "a measured one from the Crystallography Open Database", "before_relaxation": {"space_group": "I4/mmm", "cell": {"a": 5.517, "c": 13.808}, "sites": [["Ba", "4e", 0, 0, 0.36], ["Cu", "2a", 0, 0, 0], ["Cu", "4c", 0, 0.5, 0], ["O", "8h", 0.25, 0.25, 0], ["Cl", "4d", 0, 0.5, 0.25]]}}, "measured": ["Measured at an unlisted temperature: a = 5.517 Å and c = 13.808 Å (Kipka and Müller-Buschbaum, Zeitschrift für anorganische und allgemeine Chemie, 1976; COD 2002172). The relaxed volume is 7.6% larger. In the measured cell, the relaxed fractional coordinates put every atom within 0.04 Å of its measured place."], "notes_on_the_results": {"notes": ["Relaxed Ba₂Cu₃O₄Cl₂: space group I4/mmm, 11 atoms in the primitive cell, 20.55 Å³ per atom, 4.41 g/cm³", "Neighbours: Ba has 4 O at 2.83 Å and 4 Cl at 3.23 Å. Cu1 has 4 O at 1.95 Å [CuO₄ square]. Cu2 has 4 O at 1.98 Å [CuO₄ square]. O has 3 Cu (1 at 1.95 and 2 at 1.98 Å) and 2 Ba at 2.83 Å. Cl has 4 Ba at 3.23 Å. The shortest Cu–Cu distance is 2.80 Å, Ba–Cu 3.43 Å and Ba–Ba 3.98 Å.", "Formation energy: −1.603 eV per atom, from bcc Ba (space group Im-3m), fcc Cu (space group Fm-3m), O₂ molecules and Cl₂ molecules.", "Magnetism: undecided, since the lowest states are too close to rank with confidence. One has opposed spins and no net moment, and the results here are for another, which is ferromagnetic, with a net moment of 0.80 μB per formula unit (μ₀M = 0.041 T). The moments within atomic spheres, whose radii are about 0.4 of each atom's shortest bond and so grow with it, are Cu1 0.46, O 0.07 μB.", "No state is clearly lower than this one, of those found from nine collinear starts. On the structure relaxed from parallel spins, rougher runs with fewer k-points give the states these energies in meV per magnetic atom, by the share of Cu1–Cu1 pairs that are opposed: this order, −9.4; another order, −8.1; parallel, 0; all at 5.59 Å, +21. With the full k-points, and relaxed only where that promised a gain, the best other state lies 2.1 meV per magnetic atom lower. That is within these runs' error, and here parallel spins are shown. The list leaves out the state without moments, which lies at +57. The atoms that count as magnetic here are 1/3 of the Cu.", "Band gap (BEEF-vdW): none, so it is a metal. Its electrons could fill whole bands, but these overlap the next by at least 0.92 eV. The density of states at the Fermi level, averaged over about 0.1 eV, is 0.25 per eV per atom. Its spin polarisation is 47%, in favour of the majority spin."]}, "run_times": {"this_calculation": ["VASP, BEEF-vdW single point, 7 runs (11 atoms): from 39 s (75 k-points, light settings) to 3.0 min (75 k-points, spin-polarised, light settings) on 16 vCPUs, summing to 11 min.", "VASP, BEEF-vdW single point, 6 runs (22 atoms, spin-polarised): from 1.7 min to 14 min (both of those: 32 k-points, light settings) on 32 vCPUs, summing to 34 min.", "The learned potential PET-OMat, finite-difference Hessian to precondition DFT's relaxation (11 atoms): 10 s on 4 vCPUs (Intel Xeon).", "VASP, BEEF-vdW relaxation (11 atoms, 100 k-points, spin-polarised, 4 steps): 10 min on 16 vCPUs (Intel Xeon).", "VASP, BEEF-vdW single point with band energies (11 atoms, 200 k-points, bands at 60 k-points, spin-polarised): 3.9 min on 16 vCPUs (Intel Xeon).", "Together these used 25 vCPU-hours."]}}